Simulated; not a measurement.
{"formula": "MgIrCuSn", "space_group": "F-43m", "property": "Bader charges", "method": {"name": "r²SCAN, with Bader's analysis of the density", "program": "our DFT code", "known_error": "In our tests on over 100 crystals, our DFT code's and VASP's mean charges of an element differed by 0.01 e in the median, and by about 0.3 e at most, in perchlorates, where our DFT code's match a calculation with all the electrons."}, "notes": ["A Bader charge is not an oxidation state: in a salt it's usually smaller, and in an alloy it also counts how the atoms share the space.", "Our own script averages the atoms' charges, and gives any maximum of the density on a bond between two like atoms of a non-metal or metalloid to those atoms.", "Electrons between the atoms, as in an electride, count as an atom's unless the density has a maximum there.", "The values leave out spin–orbit coupling."], "structure": {"cell": {"a": 6.326}, "sites": [["Mg", "4a", 0, 0, 0], ["Ir", "4c", 0.25, 0.25, 0.25], ["Cu", "4d", 0.75, 0.75, 0.75], ["Sn", "4b", 0.5, 0.5, 0.5]], "relaxed_in": "r²SCAN", "starting_structure": "a calculated one from the Open Quantum Materials Database"}, "values": {"mean_charges_e": {"Mg": 1.62, "Ir": -1.86, "Cu": -0.18, "Sn": 0.43}, "mean_basin_volumes_Å3": {"Mg": 5.3, "Ir": 25.7, "Cu": 14.6, "Sn": 17.8}}, "ground_state": {"method": "r²SCAN", "program": "our DFT code", "energy_above_hull_meV_per_atom": 106, "magnetic_order": "none"}, "run_times": {"this_property": ["Our DFT code, r²SCAN single point with Bader charges (4 atoms, 15×15×15 k-mesh): 38 s on 4 vCPUs (Intel Xeon)."]}}